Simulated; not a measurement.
{"formula": "Tm3Al2", "space_group": "P4_2/mnm", "property": "magnetic ground state among collinear orders", "method": {"name": "r²SCAN", "program": "our DFT code", "known_error": "On metals with no moment on V to Ni or in an f shell in our tests, it told rightly whether a magnet has a net moment or is an antiferromagnet in 4 of 7, gave moments to 7 of 18 that have no magnetic order, and made weak magnets' moments several times too large. Its competing phases and elements may have used one too. Put on one zero, their energies agreed within 0.13 meV per atom in nine of ten, but about one magnetic run in fifty ended in another state."}, "notes": ["The moments are spins alone, and a site's is that within a sphere whose radius is about 0.4 of its atom's shortest bond.", "A label such as Tm3 counts that element's sites, in the structure's order.", "Tm is calculated as trivalent, with its 4f electrons held in the core, so their moment and levels are left out. Its PAW file is pslibrary's, regenerated with an added f projector that was set by agreement with VASP."], "caution": "Some of these results are doubtful; see the notes after them.", "structure": {"cell": {"a": 8.08, "c": 7.498}, "sites": [["Tm", "4d", 0, 0.5, 0.25], ["Tm", "4f", 0.1518, 0.1518, 0], ["Tm", "4g", 0.2985, 0.7015, 0], ["Al", "8j", 0.3809, 0.3809, 0.1984]], "relaxed_in": "r²SCAN", "starting_structure": "a calculated one from the Materials Project"}, "values": {"magnetic_order_without_4f_moments": "antiferromagnetic", "kind_of_order_is_decided_in_this_method": true, "net_moment_without_4f_moments_μB_per_formula_unit": 0.0, "site_moments_without_4f_moments_μB": {"Tm3": [0.08, -0.08]}, "list_of_orders": [{"order": "the ground state's order", "energy_meV_per_magnetic_atom": -21}, {"order": "no moments", "energy_meV_per_magnetic_atom": 0}]}, "measured": ["The measured magnetic order is antiferromagnetic, down to 1.4 K, by magnetisation measurements (Barbara et al., Journal of Applied Physics, 1968). The calculation holds the 4f electrons of Tm in the core, and so leaves out their moments.", "A real order can be non-collinear, or repeat over a longer distance than any of the few arrangements that are calculated."], "ground_state": {"method": "r²SCAN", "program": "our DFT code", "energy_above_hull_meV_per_atom": 11}, "notes_on_the_results": {"notes": ["By their coarse meshes of k-points, the list's energies can be several meV off.", "Its only moments lie outside the 4f shells of Tm. The real crystal's order would be set by the 4f moments, which are left out.", "Spins are opposed in all of the Tm3–Tm3 pairs at 4.60 Å and in half at 5.57 Å. The spins form alternating (101) layers, 2.2 to 3.3 Å apart. Only some starts reach its moments, and DFT often gives such a metal moments that the real one lacks, so this one's may not be real.", "This is the lowest state found from nine collinear starts. The list's distances and energies, per magnetic atom, are from rougher runs with fewer k-points, on the structure relaxed from parallel spins. With the full k-points, and relaxed only where that promised a gain, this state lies 21 meV per magnetic atom below the state without moments. Relaxing this order promised next to no gain, so its structure is the one to which the parallel start relaxed. The atoms that count as magnetic here are 1/3 of the Tm."]}}